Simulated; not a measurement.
{"formula": "Li2GeO3", "space_group": "Cmc2_1", "property": "point defect", "of": {"defect": "N on O's site", "site": ["O", "4a", 0, 0.3655, 0.8621]}, "method": {"name": "HSE06 supercell at one k-point, with the atoms held where r²SCAN left them after a search in PBEsol, and corrected for its size", "program": "VASP 6.6.1, with our DFT code for the band gap and the permittivities, and pydefect 0.10.1 for the correction"}, "notes": ["Charges from +1 to −1 were calculated, in a supercell of 72 atoms whose images lie 9.6 Å apart. There, at one mean-value k-point, away from Γ, VASP relaxed nine defect structures with PBEsol, and then, with r²SCAN, the best at each charge that the defect held. A relaxation stops, often at its first step in the second functional, once it is predicted to gain under 4 meV more in the first or 8 meV in the second, and that gain is counted. One that runs out of steps may have up to 50 meV left. The size correction (after Kumagai and Oba) uses a static permittivity of 5.8 to 7.5 by axis. Of two sites it is on the one that is lowest at a charge of −1, by 1.45 eV in PBEsol. Its other charges were started only there, and on another site its levels may differ.", "Only the nearest neighbours are listed, so longer bonds may be left out.", "The remaining notes are on the crystal's structure and ground state.", "The gap in r²SCAN is typically 20 to 30% too narrow, by our tests."], "caution": "Some of these results are doubtful; see the notes after them.", "values": {"host_band_gap_eV": 5.67, "stable_charges": [0, -1], "further_charges_may_be_stable": true, "transition_levels": [{"charges": "0/-1", "above_valence_band_eV": 2.39, "below_conduction_band_eV": 3.28}]}, "structure": {"cell": {"a": 9.583, "b": 5.449, "c": 4.852}, "sites": [["Li", "8b", 0.1755, 0.158, 0], ["Ge", "4a", 0, 0.3209, 0.4912], ["O", "4a", 0, 0.3655, 0.8621], ["O", "8b", 0.1532, 0.1813, 0.3974]], "relaxed_in": "r²SCAN", "starting_structure": "a measured one from the Crystallography Open Database"}, "ground_state": {"method": "r²SCAN", "program": "our DFT code", "energy_above_hull_meV_per_atom": 5, "magnetic_order": "none"}, "notes_on_the_results": {"notes": ["VASP then ran HSE06 on three of the defect's structures and on the perfect cell, with the atoms held. Those are the states that were stable in r²SCAN or might become so, and the hybrid hasn't tested any other charge. The valence-band top is the perfect cell's highest level, moved by r²SCAN's step from its k-point to the true top, and the gap of 5.7 eV is HSE06's by our DFT code.", "The study in r²SCAN has these doubts. At a charge of +1, but for the move of the valence-band top to HSE06's, holes are bound hardly more deeply than in the perfect crystal, if at all, and may lie on the host. So that charge isn't counted. Whether a charge more positive than 0 is stable isn't known, since that turns on an energy that this method can't give. The hybrid ran only on its structures, so a level beside a charge of +1 isn't settled here either.", "As the Fermi level rises through the gap, the defect's charge goes from 0 to −1. (0/−1) lies 2.39 eV above the valence-band top and 3.28 eV below the conduction-band bottom. No positive state was found to be stable in the gap.", "Counting from the valence-band top, the study from r²SCAN's energies, in the same gap, has (+1/0) at 0.15 eV; (0/−1) at 2.44 eV. Not all of that study's levels are settled.", "At a charge of −1, it has 2 Ge at 1.80 Å and 2 Li at 2.03 Å, where O had 2 Ge at 1.82 Å and 2 Li at 2.13 Å. At a charge of 0, with one unpaired electron and 77% of the atoms' spin on one N, it has 2 Ge at 1.88 Å and 2 Li at 2.19 Å, where O had 2 Ge at 1.82 Å and 2 Li at 2.13 Å.", "HSE06 often makes so wide a gap too narrow, by a few tenths of an eV or, in the widest, by over 2 eV, so levels may lie further from one edge or both than is given, and one just inside the true gap may be missed.", "The remaining notes are on the crystal's structure and ground state.", "The crystal lies 5 meV per atom above another structure of this formula, one built by analogy with a form of Li₂SnO₃, in space group C2/c."], "on_the_method": {"known_error": "Only two deep acceptors' levels were checked, which were 0.06 and 0.13 eV deeper than measured."}}, "run_times": {"this_property": ["Our DFT code, r²SCAN single point (12 atoms, 96 k-points): 5 s on 4 vCPUs (Intel Xeon 6975P-C).", "Our DFT code, HSE06 single point with band energies (12 atoms, 48 k-points, bands at 3 k-points): 31 s on 16 vCPUs (AMD EPYC).", "Our DFT code, r²SCAN single point with band energies (12 atoms, 162 k-points, bands at 4 k-points): 13 s on 4 vCPUs (AMD EPYC).", "Our DFT code, r²SCAN DFPT Γ-point phonons, permittivity and Born charges with their ground state (12 atoms, 96 k-points, further k-points of its own for the field's response): 35 s on 4 vCPUs (AMD EPYC 9R45).", "pydefect, finite-size charge corrections, 11 runs: 2 to 3 s each on 4 vCPUs, summing to 29 s.", "Its runs, timed or not, include those on the perfect crystal, and the semilocal search for the defect's structures."]}}